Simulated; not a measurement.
{"formula": "SrPb2CdCl8", "space_group": "P2/m", "property": "refractive index and optical absorption", "method": {"name": "r²SCAN with spin–orbit coupling, by independent particles, with the shift that would give HSE06's gap without the coupling, and without excitons, local fields or phonons", "program": "dft", "known_error": "In our tests it missed 15 measured gaps of compounds of Tl, Pb or Bi by 0.4 eV on average, mostly too low, and eight refractive indices were 4% too high."}, "notes": ["Each transition is smeared by 0.1 eV, which limits how well an onset is placed.", "In our tests on five halides of Tl or Pb, HSE06's gap with the coupling was 0.4 to 1.0 eV narrower than the measured one.", "The remaining notes are on the crystal's structure and ground state.", "Without spin–orbit coupling, the gap in r²SCAN+rVV10 of a halide of Tl or Pb is typically about 10% too narrow.", "With spin–orbit coupling a gap in r²SCAN+rVV10 is usually too narrow, so it needn't be nearer the real one than the gap without."], "values": {"refractive_index_at_long_wavelengths": 1.92, "electronic_permittivity": 3.67, "refractive_index_at_589_nm": 1.98, "refractive_index_at_589_nm_by_polarisation": {"at 31° from c": 1.95, "at 31° from a": 1.98, "along b": 2.0}, "birefringence_at_long_wavelengths": 0.041, "birefringence_at_589_nm": 0.044, "abbe_number": 20, "onset_of_direct_absorption_at_1_per_μm_eV": 4.02, "onset_above_band_gap_eV": 0.25, "onset_of_direct_absorption_at_10_per_μm_eV": 4.28, "direct_absorption_at_589_nm_per_μm": 0, "efficiency_of_an_ideal_solar_cell_0.5_μm_thick_by_direct_absorption_percent": 0.0}, "structure": {"cell": {"a": 6.387, "b": 8.515, "c": 6.548, "beta": 90.05}, "sites": [["Sr", "1a", 0, 0, 0], ["Pb", "2l", 0.5, 0.2606, 0.5], ["Cd", "1b", 0, 0.5, 0], ["Cl", "2m", 0.2515, 0, 0.639], ["Cl", "2n", 0.2292, 0.5, 0.6647], ["Cl", "4o", 0.2383, 0.27, 0.1401]], "relaxed_in": "r²SCAN+rVV10", "starting_structure": "a calculated one from the Alexandria database"}, "ground_state": {"method": "r²SCAN+rVV10", "program": "dft", "energy_above_hull_meV_per_atom": 71, "magnetic_order": "none"}, "notes_on_the_results": {"notes": ["Every transition is moved up by 0.54 eV, which without the coupling would make the least direct gap 4.32 eV, as in HSE06. The coupling narrows r²SCAN's least direct gap by 0.56 eV, to 3.23 eV, which the shift makes 3.76 eV. The band gap is taken as 3.76 eV too, since the change in r²SCAN's would leave the one in HSE06 at 3.80 eV, above that direct gap.", "Some polarisation reaches 1 per μm at 3.99 eV, and at 4.11 eV all of them do, a spread of 0.12 eV. The first polarisation lies at 32° from c and the last at 32° from a, 90° apart.", "Up to 11 eV, the mean ε₂, smoothed by 0.1 eV, has peaks of 2.8 at 4.7 eV, 4.2 at 5.5 eV and 4.5 at 6.9 eV.", "Without the coupling, by the same functional and shift, absorption would reach 1 per μm at 4.40 eV, which is 0.17 eV above its band gap of 4.23 eV; the spread between polarisations would be 0.34 eV; the index at 589 nm would be 1.94; the Abbe number would be 24.3; a film's efficiency would be 0.0%."]}, "run_times": {"this_property": ["r²SCAN single point, 2 runs (12 atoms): 10 s (36 k-points) and 22 s (96 k-points) on 4 vCPUs (Intel Xeon).", "r²SCAN single point with band energies (12 atoms, 36 k-points, bands at 88 k-points): 17 s on 16 vCPUs (Intel Xeon).", "r²SCAN single point with band energies, 2 runs (12 atoms, 36 k-points): 16 s (bands at 20 k-points) and 26 s (bands at 38 k-points) on 4 vCPUs (Intel Xeon).", "HSE06 single point with band energies (12 atoms, 16 k-points, bands at 7 k-points): 8 s on 16 vCPUs (AMD EPYC).", "r²SCAN+SOC single point with band energies (12 atoms, 36 k-points, with a search for the band edges over many further k-points): 7 s on 16 vCPUs (AMD EPYC).", "r²SCAN+SOC single point with independent-particle optics (12 atoms, 36 k-points, 972-point k-mesh for the optics, 250 bands): 12 min on 16 vCPUs (Intel Xeon).", "r²SCAN single point with independent-particle optics (12 atoms, 36 k-points, 972-point k-mesh for the optics, 125 bands): 85 s on 16 vCPUs (Intel Xeon).", "r²SCAN single point with independent-particle optics (12 atoms, 54 k-points, 125 bands, k·p interpolation between the k-points): 91 s on 4 vCPUs (Intel Xeon).", "Together these used 4.0 vCPU-hours."]}}